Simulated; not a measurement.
{"formula": "Cs2DyTmSe4", "space_group": "P2/m", "property": "relaxed structure and formation energy", "method": {"name": "r²SCAN+rVV10", "program": "our DFT code"}, "notes": ["A learned potential took the relaxation's first steps, and DFT finished it. No distortion of lower symmetry was looked for, except any that an order of spins or orbitals brings, so the crystal may be unstable against one.", "The hull is built from a list of measured and predicted phases of these elements, in the same method. Most of those were relaxed by a learned potential and then loosely by DFT, which in a few left the potential's cell as it was.", "A label such as Cs1 counts that element's sites, in the structure's order.", "The formation energy is relative to bcc Cs, hcp Dy (taken without spin, though weak 5d moments would lower that metal by about 20 meV per atom in r²SCAN with 4f frozen), hcp Tm (taken without spin, though weak 5d moments would lower that metal by about 25 meV per atom in r²SCAN with 4f frozen) and trigonal Se.", "Our list of phases has no other structure of this formula, so none was compared.", "Dy and Tm are calculated as trivalent, with their 4f electrons held in the core, so those moments and levels are left out. Their PAW files are pslibrary's, regenerated with an added f projector that was set by agreement with VASP.", "Holding 4f in the core leaves false steps in formation energy from one lanthanide to the next. The energy above the hull mostly cancels these steps. A frozen 4f shell overstates the lanthanides' contraction. In our r²SCAN tests against measured cells, insulators' volumes were typically 2% too large with Pr or Nd and 1 to 2% too small with Dy to Tm, against 0.5% too large with Y, La or Lu. Tm's empty 4f level may really lie below the conduction band, and narrow the gap.", "The gap in r²SCAN+rVV10 is usually too narrow, unless a real 4f level lies inside it."], "values": {"formation_energy_eV_per_atom": -2.036, "energy_above_hull_meV_per_atom": 2, "band_gap_eV": 2.09, "gap_is_direct": true, "least_direct_gap_eV": 2.09, "density_g_per_cm3": 6.05, "volume_Å3_per_atom": 31.34, "magnetic_order_without_4f_moments": "none", "dimensions_of_bonding": 3, "is_polar": false, "nearest_neighbours_Å": {"Tm–Se": 2.84, "Dy–Se": 2.87, "Cs–Se": 3.54}, "neighbours": {"Cs1": "6 Se at 3.57 Å", "Cs2": "6 Se at 3.54 Å", "Dy": "6 Se at 2.87 Å [DySe₆ octahedron, angles 86 to 94°]", "Tm": "6 Se (2 at 2.84 and 4 at 2.85 Å) [TmSe₆ octahedron, angles 86 to 94°]", "Se1": "1 Tm at 2.84 Å, 2 Dy at 2.87 Å and 3 Cs (2 at 3.54 and 1 at 3.57 Å)", "Se2": "2 Tm at 2.85 Å, 1 Dy at 2.87 Å and 3 Cs (1 at 3.54 and 2 at 3.57 Å)"}, "lowest_mixture_of_other_formulas": [{"formula": "CsDySe2", "space_group": "P6_3/mmc", "share_of_atoms": 0.5, "formation_energy_eV_per_atom": -2.046, "structure_is_by_analogy": true}, {"formula": "CsTmSe2", "space_group": "R-3m", "share_of_atoms": 0.5, "formation_energy_eV_per_atom": -2.029, "structure_is_by_analogy": true}], "energy_above_that_mixture_meV_per_atom": 2}, "structure": {"cell": {"a": 7.231, "b": 4.175, "c": 8.647, "beta": 106.18}, "sites": [["Cs", "1a", 0, 0, 0], ["Cs", "1e", 0.5, 0.5, 0], ["Dy", "1f", 0, 0.5, 0.5], ["Tm", "1g", 0.5, 0, 0.5], ["Se", "2m", 0.2316, 0, 0.686], ["Se", "2n", 0.2746, 0.5, 0.3152]], "relaxed_in": "r²SCAN+rVV10", "before_relaxation": {"source": "a calculated one from the Alexandria database", "space_group": "P2/m", "cell": {"a": 7.348, "b": 4.243, "c": 8.715, "beta": 106.3}, "sites": [["Cs", "1a", 0, 0, 0], ["Cs", "1e", 0.5, 0.5, 0], ["Dy", "1f", 0, 0.5, 0.5], ["Tm", "1g", 0.5, 0, 0.5], ["Se", "2m", 0.2309, 0, 0.6849], ["Se", "2n", 0.2749, 0.5, 0.3162]]}}, "notes_on_the_results": {"notes": ["Through its 6 Se, Dy shares edges with 2 Dy and 4 Tm. Through its 6 Se, Tm shares edges with 4 Dy and 2 Tm. That count leaves out Cs.", "No moments survive from a start with parallel spins.", "The band gap is direct, at Γ."], "on_the_method": {"known_error": "On compounds with a large volume per atom in our tests, it missed measured formation enthalpies by 0.06 eV per atom and volumes by 1.7% on average. Its competing phases and elements may have used any of our builds. Put on one zero, their energies agreed within 0.13 meV per atom in nine of ten, but about one magnetic run in fifty ended in another state."}}, "run_times": {"relaxation_and_ground_state": ["The learned potential PET-OMat, first guess at the structure, which DFT may not use (8 atoms): 8 s on 4 vCPUs (AMD EPYC).", "Our DFT code, r²SCAN+rVV10 single point, 2 runs (8 atoms): 25 s (36 k-points, spin-polarised) and 28 s (144 k-points) on 4 vCPUs (Intel Xeon).", "Our DFT code, r²SCAN+rVV10 relaxation (8 atoms, 36 k-points, 5 steps): 26 s on 4 vCPUs (Intel Xeon).", "Our DFT code, r²SCAN+rVV10 single point with band energies (8 atoms, 36 k-points, bands at 96 k-points): 11 s on 16 vCPUs (Intel Xeon).", "Our DFT code, r²SCAN+rVV10 single point with band energies (8 atoms, 36 k-points, bands at 21 k-points): 20 s on 4 vCPUs (Intel Xeon).", "Together these used 10 vCPU-minutes."]}}